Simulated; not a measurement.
{"formula": "Ti4FeCo3", "space_group": "P4/mmm", "property": "magnetocrystalline anisotropy and orbital moments", "method": {"name": "r²SCAN with spin–orbit coupling, in the projected form, by second variation, summed by tetrahedra", "program": "dft", "known_error": "On 20 ferromagnetic metals in our tests, given their measured structures and orders, it had the measured easy direction for 16 and the anisotropy constant within a factor of two for 10, but another order can reverse its sign. r²SCAN has no unique form for spins that can tilt. On 60 random magnets with small cells, in the DFT code but with smearing, older PAW data and coarser k-meshes, the spin–orbit part in its multicollinear form, which we trust less, differed from the projected form's by a median of 21%, and had the other sign for 6. In the projected form, second variation came within 10% of self-consistent runs for 56 of the 58 of those that had both."}, "notes": ["The anisotropy is for 0 K, and includes the dipolar energy. We haven't tested the orbital moments against measurements.", "An element's sites are numbered as they come in the structure.", "The remaining notes are on the crystal's structure and ground state.", "r²SCAN can give a metal moments that are too large, or that the real one lacks, and can choose the wrong order."], "structure": {"cell": {"a": 4.222, "c": 5.971}, "sites": [["Ti", "4i", 0, 0.5, 0.2481], ["Fe", "1a", 0, 0, 0], ["Co", "1b", 0, 0, 0.5], ["Co", "1c", 0.5, 0.5, 0], ["Co", "1d", 0.5, 0.5, 0.5]], "relaxed_in": "r²SCAN", "starting_structure": "a calculated one from the Alexandria database"}, "values": {"anisotropy_constant_MJ_per_m3": -0.014, "anisotropy_energy_meV_per_magnetic_atom": -0.0024, "easy_plane_at_right_angles_to": "c", "direction_is_clear_of_the_k_point_error": true, "field_that_turns_it_out_of_the_plane_T": 0.12, "spin_magnetisation_T": 0.3, "orbital_moments_μB": {"spins along c": {"Ti": -0.014, "Fe": 0.021, "Co1": 0.044, "Co2": 0.045, "Co3": 0.043}, "spins along a": {"Ti": -0.014, "Fe": 0.022, "Co1": 0.045, "Co2": 0.044, "Co3": 0.043}}}, "ground_state": {"method": "r²SCAN", "program": "dft", "energy_above_hull_meV_per_atom": 0, "magnetic_order": "ferromagnetic"}, "notes_on_the_results": {"notes": ["Spin–orbit coupling is added to the collinear state by second variation. In r²SCAN the spin moments within atomic spheres are Ti −0.43, Fe 1.49, Co1 1.38, Co2 1.40, Co3 1.40 μB. The magnetic atoms are taken to be those of Fe, Co1, Co2 and Co3.", "The spins lie in the plane at right angles to c. Along c they cost 0.0024 meV per magnetic atom more, so K = −0.0142 MJ/m³, to within about 0.0045 from the k-points and how they are summed.", "In meV per magnetic atom, the energy along a less that along c is made of −0.0018 from spin–orbit coupling in second variation with smearing, −0.0006 from removing the smearing and +0.0000 from the dipolar fields between the atoms (without a sample's shape). Half the change in each element's spin–orbit energy is Ti −0.0001, Fe −0.0033, Co +0.0016. That splits what two elements cause together equally between them, and would add up to the first part if second order were exact.", "Orbital moments are means over a site's atoms, projected on orthogonalised (Löwdin) atomic orbitals, in second variation, and positive where parallel to the atom's spin.", "As a magnet it has no easy axis, and so no magnetic hardness.", "The dipolar part is summed over the spin density of the run without spin–orbit coupling. It leaves out each atom's field on itself, taking an atom to be all the points that lie nearest to it.", "In its projected form, r²SCAN sees the spin density only along the direction that is being tested, so a tilt of the spins away from that direction has no exchange field.", "The finest k-mesh has 4,536 points. The directions' energies are summed on it by tetrahedra, which have no smearing but converge more slowly with the k-mesh. The density, the spin and orbital moments and the elements' shares have a Gaussian smearing of 0.1 eV. The PAW data and the cutoff, of 561 eV, are the defaults of the DFT code."]}, "run_times": {"this_property": ["r²SCAN single point (8 atoms, 567 k-points, spin-polarised): 33 s on 4 vCPUs (Intel Xeon).", "NumPy and SciPy, dipolar sum over the spin density: 7 s on 4 vCPUs (Intel Xeon).", "r²SCAN single point with force-theorem magnetic anisotropy, continued from the converged state (8 atoms, 567 k-points, 4,536-point k-mesh for the non-self-consistent bands, spin-polarised): 7.6 min on 4 vCPUs (Intel Xeon).", "Together these used 33 vCPU-minutes."]}}